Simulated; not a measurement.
{"series": "A molecule breaks one of a surface atom's bonds (the etchant: H₂O; the proton's relay: none; the surface: Ge(100)-(2×1), with one F on each dimer atom; the site: 1; the atom's end groups at first: F; the kind of bond: one to the solid; the earlier steps' gas: F₂)", "what_changes": "the number of earlier steps on that atom", "about": "These values are gathered from the members' own records, and the series may have further members that aren't given here. A pair of members is compared in the methods that have both. The methods disagree on it if two put it in opposite orders, each by more than any stated margin, and it's otherwise too close to tell if one is within that margin. Signs are counted likewise. A percentage is null where the mean size is within the margin. Agreement between methods doesn't show that they're right.", "quantities": [{"quantity": "the barrier from the lowest earlier minimum on the surface to the saddle, in eV", "methods_and_checks": ["Plane-wave PAW DFT on slabs in VASP 6.6.1, with no zero-point terms. A learned potential proposed the structures, r²SCAN+rVV10 converged them, and any other method is a single point on those. Where 17 saddles from the same search were set against experiments, mostly for small molecules on silicon and metals, r²SCAN+rVV10's energy from the gas was off by 0.38 eV on average (70% of their mean size), and too low in 16. Against seven measured activation energies of eliminations from silanes, halodisilanes and germanes in the gas, r²SCAN+rVV10 with zero-point terms was off by 0.18 eV on average (8%), and missed our mark on the changes between like reactions (0.28 eV off, or about 100% of their mean size). On those molecules ωB97M-V (7%) and CCSD(T) (5%) met our marks. The highest step of one atom's removal didn't predict the measured activation energies of eight whole etches of Si and SiO₂, and missed our mark. Three of those, all by halogens or their atoms, had a stage for which no path to a stable product was found, and the other five were off by 0.8 eV on average (about 80%). These checks, and any counts of repeated searches, are from calculations in our DFT code, another code. The quickest 26 of 28 steps that were searched afresh in both codes had the same sort of outcome, though in one a search found only a part of the path. Their r²SCAN+rVV10 barriers and other energies differed by a mean 0.018 eV (under 2%), and by at most 0.05 eV but for two reaction energies (0.13 and 0.28 eV), whose searches probably found different products. The other 2 weren't compared. RPBE has no dispersion term, so can put a state that dispersion binds, as it does a large adsorbed molecule, far too high. The methods' agreement is therefore also counted without it. A value “on a cluster” is a hybrid's on the slab, corrected to the named method on a cluster that is cut from it, and so isn't independent of that hybrid's."], "members": [{"member": "0, (*Ge)₂(*GeF)GeF, bond to *GeF (a dimer bond)", "r²SCAN+rVV10": 0.84, "HSE06-D3(BJ)": 0.93, "rev-vdW-DF2": 0.75, "RPBE": 0.85, "ωB97M-V on a cluster": 0.98}, {"member": "1, (*Ge)₂GeF₂, bond to *Ge (a back bond)", "r²SCAN+rVV10": 1.51, "HSE06-D3(BJ)": 1.59, "rev-vdW-DF2": 1.45, "RPBE": 1.32, "ωB97M-V on a cluster": 1.7}, {"member": "2, (*Ge)GeF₃, bond to *Ge (a back bond)", "note": "Only a later part of the step has a saddle. Earlier steps left its group in a pit, and the value includes the relief of any strain there."}], "agreement": {"margin": 0.03, "all methods but RPBE and ωB97M-V on a cluster": {"on_each_member's_sign": {"agree": 2, "disagree": 0}, "on_each_pair's_order": {"agree": 1, "disagree": 0}}, "all methods": {"on_each_member's_sign": {"agree": 2, "disagree": 0}, "on_each_pair's_order": {"agree": 1, "disagree": 0}}, "HSE06-D3(BJ) against r²SCAN+rVV10": {"on_each_member's_sign": {"agree": 2, "disagree": 0}, "on_each_pair's_order": {"agree": 1, "disagree": 0}, "mean_difference": 0.085, "mean_absolute_difference_as_percent_of_the_mean_size": 7.2, "mean_absolute_difference_in_changes_between_members_as_percent_of_their_mean_size": 1.5}, "rev-vdW-DF2 against r²SCAN+rVV10": {"on_each_member's_sign": {"agree": 2, "disagree": 0}, "on_each_pair's_order": {"agree": 1, "disagree": 0}, "mean_difference": -0.075, "mean_absolute_difference_as_percent_of_the_mean_size": 6.4, "mean_absolute_difference_in_changes_between_members_as_percent_of_their_mean_size": 4.5}, "RPBE against r²SCAN+rVV10": {"on_each_member's_sign": {"agree": 2, "disagree": 0}, "on_each_pair's_order": {"agree": 1, "disagree": 0}, "mean_difference": -0.09, "mean_absolute_difference_as_percent_of_the_mean_size": 8.5, "mean_absolute_difference_in_changes_between_members_as_percent_of_their_mean_size": 29.9}, "ωB97M-V on a cluster against r²SCAN+rVV10": {"on_each_member's_sign": {"agree": 2, "disagree": 0}, "on_each_pair's_order": {"agree": 1, "disagree": 0}, "mean_difference": 0.165, "mean_absolute_difference_as_percent_of_the_mean_size": 14.0, "mean_absolute_difference_in_changes_between_members_as_percent_of_their_mean_size": 7.5}}}, {"quantity": "the largest rise on the whole way from the reactants to the products, any desorption included, in eV", "methods_and_checks": ["Plane-wave PAW DFT on slabs in VASP 6.6.1, with no zero-point terms. A learned potential proposed the structures, r²SCAN+rVV10 converged them, and any other method is a single point on those. Where 17 saddles from the same search were set against experiments, mostly for small molecules on silicon and metals, r²SCAN+rVV10's energy from the gas was off by 0.38 eV on average (70% of their mean size), and too low in 16. Against seven measured activation energies of eliminations from silanes, halodisilanes and germanes in the gas, r²SCAN+rVV10 with zero-point terms was off by 0.18 eV on average (8%), and missed our mark on the changes between like reactions (0.28 eV off, or about 100% of their mean size). On those molecules ωB97M-V (7%) and CCSD(T) (5%) met our marks. The highest step of one atom's removal didn't predict the measured activation energies of eight whole etches of Si and SiO₂, and missed our mark. Three of those, all by halogens or their atoms, had a stage for which no path to a stable product was found, and the other five were off by 0.8 eV on average (about 80%). These checks, and any counts of repeated searches, are from calculations in our DFT code, another code. The quickest 26 of 28 steps that were searched afresh in both codes had the same sort of outcome, though in one a search found only a part of the path. Their r²SCAN+rVV10 barriers and other energies differed by a mean 0.018 eV (under 2%), and by at most 0.05 eV but for two reaction energies (0.13 and 0.28 eV), whose searches probably found different products. The other 2 weren't compared. RPBE has no dispersion term, so can put a state that dispersion binds, as it does a large adsorbed molecule, far too high. The methods' agreement is therefore also counted without it. A value “on a cluster” is a hybrid's on the slab, corrected to the named method on a cluster that is cut from it, and so isn't independent of that hybrid's."], "members": [{"member": "0, (*Ge)₂(*GeF)GeF, bond to *GeF (a dimer bond)", "r²SCAN+rVV10": 0.84, "HSE06-D3(BJ)": 0.93, "rev-vdW-DF2": 0.75, "RPBE": 0.85, "ωB97M-V on a cluster": 0.98}, {"member": "1, (*Ge)₂GeF₂, bond to *Ge (a back bond)", "r²SCAN+rVV10": 1.51, "HSE06-D3(BJ)": 1.59, "rev-vdW-DF2": 1.45, "RPBE": 1.32, "ωB97M-V on a cluster": 1.7}, {"member": "2, (*Ge)GeF₃, bond to *Ge (a back bond)", "note": "Only a later part of the step has a saddle. Earlier steps left its group in a pit, and the value includes the relief of any strain there."}], "agreement": {"margin": 0.03, "all methods but RPBE and ωB97M-V on a cluster": {"on_each_member's_sign": {"agree": 2, "disagree": 0}, "on_each_pair's_order": {"agree": 1, "disagree": 0}}, "all methods": {"on_each_member's_sign": {"agree": 2, "disagree": 0}, "on_each_pair's_order": {"agree": 1, "disagree": 0}}, "HSE06-D3(BJ) against r²SCAN+rVV10": {"on_each_member's_sign": {"agree": 2, "disagree": 0}, "on_each_pair's_order": {"agree": 1, "disagree": 0}, "mean_difference": 0.085, "mean_absolute_difference_as_percent_of_the_mean_size": 7.2, "mean_absolute_difference_in_changes_between_members_as_percent_of_their_mean_size": 1.5}, "rev-vdW-DF2 against r²SCAN+rVV10": {"on_each_member's_sign": {"agree": 2, "disagree": 0}, "on_each_pair's_order": {"agree": 1, "disagree": 0}, "mean_difference": -0.075, "mean_absolute_difference_as_percent_of_the_mean_size": 6.4, "mean_absolute_difference_in_changes_between_members_as_percent_of_their_mean_size": 4.5}, "RPBE against r²SCAN+rVV10": {"on_each_member's_sign": {"agree": 2, "disagree": 0}, "on_each_pair's_order": {"agree": 1, "disagree": 0}, "mean_difference": -0.09, "mean_absolute_difference_as_percent_of_the_mean_size": 8.5, "mean_absolute_difference_in_changes_between_members_as_percent_of_their_mean_size": 29.9}, "ωB97M-V on a cluster against r²SCAN+rVV10": {"on_each_member's_sign": {"agree": 2, "disagree": 0}, "on_each_pair's_order": {"agree": 1, "disagree": 0}, "mean_difference": 0.165, "mean_absolute_difference_as_percent_of_the_mean_size": 14.0, "mean_absolute_difference_in_changes_between_members_as_percent_of_their_mean_size": 7.5}}}, {"quantity": "the saddle's energy from the gas, in eV", "methods_and_checks": ["Plane-wave PAW DFT on slabs in VASP 6.6.1, with no zero-point terms. A learned potential proposed the structures, r²SCAN+rVV10 converged them, and any other method is a single point on those. Where 17 saddles from the same search were set against experiments, mostly for small molecules on silicon and metals, r²SCAN+rVV10's energy from the gas was off by 0.38 eV on average (70% of their mean size), and too low in 16. Against seven measured activation energies of eliminations from silanes, halodisilanes and germanes in the gas, r²SCAN+rVV10 with zero-point terms was off by 0.18 eV on average (8%), and missed our mark on the changes between like reactions (0.28 eV off, or about 100% of their mean size). On those molecules ωB97M-V (7%) and CCSD(T) (5%) met our marks. The highest step of one atom's removal didn't predict the measured activation energies of eight whole etches of Si and SiO₂, and missed our mark. Three of those, all by halogens or their atoms, had a stage for which no path to a stable product was found, and the other five were off by 0.8 eV on average (about 80%). These checks, and any counts of repeated searches, are from calculations in our DFT code, another code. The quickest 26 of 28 steps that were searched afresh in both codes had the same sort of outcome, though in one a search found only a part of the path. Their r²SCAN+rVV10 barriers and other energies differed by a mean 0.018 eV (under 2%), and by at most 0.05 eV but for two reaction energies (0.13 and 0.28 eV), whose searches probably found different products. The other 2 weren't compared. RPBE has no dispersion term, so can put a state that dispersion binds, as it does a large adsorbed molecule, far too high. The methods' agreement is therefore also counted without it. A value “on a cluster” is a hybrid's on the slab, corrected to the named method on a cluster that is cut from it, and so isn't independent of that hybrid's."], "members": [{"member": "0, (*Ge)₂(*GeF)GeF, bond to *GeF (a dimer bond)", "r²SCAN+rVV10": 0.09, "HSE06-D3(BJ)": 0.3, "rev-vdW-DF2": 0.11, "RPBE": 0.68, "ωB97M-V on a cluster": 0.29}, {"member": "1, (*Ge)₂GeF₂, bond to *Ge (a back bond)", "r²SCAN+rVV10": 0.72, "HSE06-D3(BJ)": 0.93, "rev-vdW-DF2": 0.78, "RPBE": 1.17, "ωB97M-V on a cluster": 0.96}, {"member": "2, (*Ge)GeF₃, bond to *Ge (a back bond)", "note": "Only a later part of the step has a saddle. Earlier steps left its group in a pit, and the value includes the relief of any strain there."}], "agreement": {"margin": 0.03, "all methods but RPBE and ωB97M-V on a cluster": {"on_each_member's_sign": {"agree": 2, "disagree": 0}, "on_each_pair's_order": {"agree": 1, "disagree": 0}}, "all methods": {"on_each_member's_sign": {"agree": 2, "disagree": 0}, "on_each_pair's_order": {"agree": 1, "disagree": 0}}, "HSE06-D3(BJ) against r²SCAN+rVV10": {"on_each_member's_sign": {"agree": 2, "disagree": 0}, "on_each_pair's_order": {"agree": 1, "disagree": 0}, "mean_difference": 0.21, "mean_absolute_difference_as_percent_of_the_mean_size": 51.9, "mean_absolute_difference_in_changes_between_members_as_percent_of_their_mean_size": 0.0}, "rev-vdW-DF2 against r²SCAN+rVV10": {"on_each_member's_sign": {"agree": 2, "disagree": 0}, "on_each_pair's_order": {"agree": 1, "disagree": 0}, "mean_difference": 0.04, "mean_absolute_difference_as_percent_of_the_mean_size": 9.9, "mean_absolute_difference_in_changes_between_members_as_percent_of_their_mean_size": 6.3}, "RPBE against r²SCAN+rVV10": {"on_each_member's_sign": {"agree": 2, "disagree": 0}, "on_each_pair's_order": {"agree": 1, "disagree": 0}, "mean_difference": 0.52, "mean_absolute_difference_as_percent_of_the_mean_size": 128.4, "mean_absolute_difference_in_changes_between_members_as_percent_of_their_mean_size": 22.2}, "ωB97M-V on a cluster against r²SCAN+rVV10": {"on_each_member's_sign": {"agree": 2, "disagree": 0}, "on_each_pair's_order": {"agree": 1, "disagree": 0}, "mean_difference": 0.22, "mean_absolute_difference_as_percent_of_the_mean_size": 54.3, "mean_absolute_difference_in_changes_between_members_as_percent_of_their_mean_size": 6.3}}}, {"quantity": "the adsorption energy, in eV", "methods_and_checks": ["Plane-wave PAW DFT on slabs in VASP 6.6.1, with no zero-point terms. A learned potential proposed the structures, r²SCAN+rVV10 converged them, and any other method is a single point on those. Where 17 saddles from the same search were set against experiments, mostly for small molecules on silicon and metals, r²SCAN+rVV10's energy from the gas was off by 0.38 eV on average (70% of their mean size), and too low in 16. Against seven measured activation energies of eliminations from silanes, halodisilanes and germanes in the gas, r²SCAN+rVV10 with zero-point terms was off by 0.18 eV on average (8%), and missed our mark on the changes between like reactions (0.28 eV off, or about 100% of their mean size). On those molecules ωB97M-V (7%) and CCSD(T) (5%) met our marks. The highest step of one atom's removal didn't predict the measured activation energies of eight whole etches of Si and SiO₂, and missed our mark. Three of those, all by halogens or their atoms, had a stage for which no path to a stable product was found, and the other five were off by 0.8 eV on average (about 80%). These checks, and any counts of repeated searches, are from calculations in our DFT code, another code. The quickest 26 of 28 steps that were searched afresh in both codes had the same sort of outcome, though in one a search found only a part of the path. Their r²SCAN+rVV10 barriers and other energies differed by a mean 0.018 eV (under 2%), and by at most 0.05 eV but for two reaction energies (0.13 and 0.28 eV), whose searches probably found different products. The other 2 weren't compared. RPBE has no dispersion term, so can put a state that dispersion binds, as it does a large adsorbed molecule, far too high. The methods' agreement is therefore also counted without it. A value “on a cluster” is a hybrid's on the slab, corrected to the named method on a cluster that is cut from it, and so isn't independent of that hybrid's."], "members": [{"member": "0, (*Ge)₂(*GeF)GeF, bond to *GeF (a dimer bond)", "r²SCAN+rVV10": -0.76, "HSE06-D3(BJ)": -0.63, "rev-vdW-DF2": -0.63, "RPBE": -0.17, "ωB97M-V on a cluster": -0.69}, {"member": "1, (*Ge)₂GeF₂, bond to *Ge (a back bond)", "r²SCAN+rVV10": -0.79, "HSE06-D3(BJ)": -0.67, "rev-vdW-DF2": -0.67, "RPBE": -0.16, "ωB97M-V on a cluster": -0.73}, {"member": "2, (*Ge)GeF₃, bond to *Ge (a back bond)", "note": "Its own record lists a doubt. Its path starts with one bond already parted, for which no saddle was located. Earlier steps left its group in a pit, and the value includes the relief of any strain there.", "r²SCAN+rVV10": -0.96, "HSE06-D3(BJ)": -0.82, "rev-vdW-DF2": -0.88, "RPBE": -0.38, "ωB97M-V on a cluster": -0.86}], "agreement": {"margin": 0.03, "all methods but RPBE and ωB97M-V on a cluster": {"on_each_member's_sign": {"agree": 3, "disagree": 0}, "on_each_pair's_order": {"agree": 2, "disagree": 0, "too_close_to_tell": 1}}, "all methods": {"on_each_member's_sign": {"agree": 3, "disagree": 0}, "on_each_pair's_order": {"agree": 2, "disagree": 0, "too_close_to_tell": 1}}, "HSE06-D3(BJ) against r²SCAN+rVV10": {"on_each_member's_sign": {"agree": 3, "disagree": 0}, "on_each_pair's_order": {"agree": 2, "disagree": 0, "too_close_to_tell": 1}, "mean_difference": 0.13, "mean_absolute_difference_as_percent_of_the_mean_size": 15.5, "mean_absolute_difference_in_changes_between_members_as_percent_of_their_mean_size": 10.0}, "rev-vdW-DF2 against r²SCAN+rVV10": {"on_each_member's_sign": {"agree": 3, "disagree": 0}, "on_each_pair's_order": {"agree": 2, "disagree": 0, "too_close_to_tell": 1}, "mean_difference": 0.11, "mean_absolute_difference_as_percent_of_the_mean_size": 13.1, "mean_absolute_difference_in_changes_between_members_as_percent_of_their_mean_size": 25.0}, "RPBE against r²SCAN+rVV10": {"on_each_member's_sign": {"agree": 3, "disagree": 0}, "on_each_pair's_order": {"agree": 2, "disagree": 0, "too_close_to_tell": 1}, "mean_difference": 0.6, "mean_absolute_difference_as_percent_of_the_mean_size": 71.7, "mean_absolute_difference_in_changes_between_members_as_percent_of_their_mean_size": 25.0}, "ωB97M-V on a cluster against r²SCAN+rVV10": {"on_each_member's_sign": {"agree": 3, "disagree": 0}, "on_each_pair's_order": {"agree": 2, "disagree": 0, "too_close_to_tell": 1}, "mean_difference": 0.0767, "mean_absolute_difference_as_percent_of_the_mean_size": 9.2, "mean_absolute_difference_in_changes_between_members_as_percent_of_their_mean_size": 20.0}}}, {"quantity": "the reaction energy, in eV", "methods_and_checks": ["Plane-wave PAW DFT on slabs in VASP 6.6.1, with no zero-point terms. A learned potential proposed the structures, r²SCAN+rVV10 converged them, and any other method is a single point on those. Where 17 saddles from the same search were set against experiments, mostly for small molecules on silicon and metals, r²SCAN+rVV10's energy from the gas was off by 0.38 eV on average (70% of their mean size), and too low in 16. Against seven measured activation energies of eliminations from silanes, halodisilanes and germanes in the gas, r²SCAN+rVV10 with zero-point terms was off by 0.18 eV on average (8%), and missed our mark on the changes between like reactions (0.28 eV off, or about 100% of their mean size). On those molecules ωB97M-V (7%) and CCSD(T) (5%) met our marks. The highest step of one atom's removal didn't predict the measured activation energies of eight whole etches of Si and SiO₂, and missed our mark. Three of those, all by halogens or their atoms, had a stage for which no path to a stable product was found, and the other five were off by 0.8 eV on average (about 80%). These checks, and any counts of repeated searches, are from calculations in our DFT code, another code. The quickest 26 of 28 steps that were searched afresh in both codes had the same sort of outcome, though in one a search found only a part of the path. Their r²SCAN+rVV10 barriers and other energies differed by a mean 0.018 eV (under 2%), and by at most 0.05 eV but for two reaction energies (0.13 and 0.28 eV), whose searches probably found different products. The other 2 weren't compared. RPBE has no dispersion term, so can put a state that dispersion binds, as it does a large adsorbed molecule, far too high. The methods' agreement is therefore also counted without it. A value “on a cluster” is a hybrid's on the slab, corrected to the named method on a cluster that is cut from it, and so isn't independent of that hybrid's."], "members": [{"member": "0, (*Ge)₂(*GeF)GeF, bond to *GeF (a dimer bond)", "r²SCAN+rVV10": -0.78, "HSE06-D3(BJ)": -0.58, "rev-vdW-DF2": -0.6, "RPBE": 0.07, "ωB97M-V on a cluster": -0.78}, {"member": "1, (*Ge)₂GeF₂, bond to *Ge (a back bond)", "note": "It's to the lowest product found, which is at another bond or site than the path. The path's own is +0.07 eV in r²SCAN+rVV10.", "r²SCAN+rVV10": -0.02, "HSE06-D3(BJ)": 0.15, "rev-vdW-DF2": 0.14, "RPBE": 0.53}, {"member": "2, (*Ge)GeF₃, bond to *Ge (a back bond)", "note": "Its own record lists a doubt. Earlier steps left its group in a pit, and the value includes the relief of any strain there.", "r²SCAN+rVV10": 0.61, "HSE06-D3(BJ)": 0.43, "rev-vdW-DF2": 0.54, "RPBE": -0.37, "ωB97M-V on a cluster": 0.45}], "agreement": {"margin": 0.03, "all methods but RPBE and ωB97M-V on a cluster": {"on_each_member's_sign": {"agree": 2, "disagree": 0, "too_close_to_tell": 1}, "on_each_pair's_order": {"agree": 3, "disagree": 0}}, "all methods": {"on_each_member's_sign": {"agree": 0, "disagree": 2, "too_close_to_tell": 1}, "on_each_pair's_order": {"agree": 1, "disagree": 2}}, "HSE06-D3(BJ) against r²SCAN+rVV10": {"on_each_member's_sign": {"agree": 2, "disagree": 0, "too_close_to_tell": 1}, "on_each_pair's_order": {"agree": 3, "disagree": 0}, "mean_difference": 0.0633, "mean_absolute_difference_as_percent_of_the_mean_size": 39.0, "mean_absolute_difference_in_changes_between_members_as_percent_of_their_mean_size": 27.3}, "rev-vdW-DF2 against r²SCAN+rVV10": {"on_each_member's_sign": {"agree": 2, "disagree": 0, "too_close_to_tell": 1}, "on_each_pair's_order": {"agree": 3, "disagree": 0}, "mean_difference": 0.09, "mean_absolute_difference_as_percent_of_the_mean_size": 29.1, "mean_absolute_difference_in_changes_between_members_as_percent_of_their_mean_size": 18.0}, "RPBE against r²SCAN+rVV10": {"on_each_member's_sign": {"agree": 0, "disagree": 2, "too_close_to_tell": 1}, "on_each_pair's_order": {"agree": 1, "disagree": 2}, "mean_difference": 0.14, "mean_absolute_difference_as_percent_of_the_mean_size": 168.8, "mean_absolute_difference_in_changes_between_members_as_percent_of_their_mean_size": 131.7}, "ωB97M-V on a cluster against r²SCAN+rVV10": {"on_each_member's_sign": {"agree": 2, "disagree": 0}, "on_each_pair's_order": {"agree": 1, "disagree": 0}, "mean_difference": -0.08, "mean_absolute_difference_as_percent_of_the_mean_size": 11.5, "mean_absolute_difference_in_changes_between_members_as_percent_of_their_mean_size": 11.5}}}]}